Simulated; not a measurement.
{"material": "F-43m CdSe(110) on Cmcm BaCu₄S₃(010)", "family": "junctions of semiconductors and insulators", "design": {"substrate": "BaCu4S3", "film": "CdSe F-43m", "fit": 1}, "method": "One abrupt interface between two stoichiometric slabs in vacuum, at 0 K, with the film strained to the substrate. Indices are on the axes of each space group's standard setting. Each crystal was relaxed beforehand in r²SCAN+rVV10 in VASP. The learned potential PET-MAD ranked its faces and endings, and with D3 chose the arrangement, and but for magnetic metals and some other magnets set the film's thinning and inner displacements and each slab's far face, which DFT holds as they are. r²SCAN+rVV10 in our DFT code (PAW, 480 eV, dipole correction) relaxed up to 6 Å on each side of the interface, and the same atoms of each slab alone, for up to three pairs of endings. The values are those of the pair with the highest work of separation less the cost of its two cuts, which is the potential's less what the bare slabs gain in DFT. Band edges are those of the unstrained bulk crystals in HSE06, plus any spin–orbit shift from r²SCAN in VASP, lined up by the atoms' potentials in each slab's middle, and followed to the interface along any field there.", "check_against_measurements": {"summary": "The valence offsets were compared with published measurements on 103 pairs, whatever face was measured, and the conduction offsets on 40, many of them derived from measured gaps. They were 0.91 and 0.93 eV off (root mean square). Half of the valence offsets were within 0.38 eV, but 19 missed by over 1 eV, and the worst by 3.9 eV. Sorted afterwards, those with a face that is said to be made neutral by a partly filled plane, or with a warning of a field, did no better than predicting no change, and those with a gap of over 6 eV were about 1.2 eV off. The work and the dipole are unchecked. About a fifth of the library was added after this comparison: most of its magnets, ordered alloys and semimetals, every crystal of over 24 atoms, and those with Pr, Nd or a noble gas.", "properties": {"valence offset": {"bar": "missed, with a mean error in a change of 0.92 eV, against a bar of 0.35 and 1.76 for predicting no change", "least_change_taken_as_resolved": "0.95 eV"}, "conduction offset": {"bar": "missed, with a mean error in a change of 0.70 eV, against a bar of 0.35 and 1.42 for predicting no change", "least_change_taken_as_resolved": "0.95 eV"}}}, "known_limit": "Our DFT code often warns that a k-mesh, which is shifted off Γ, lacks the crystal's symmetry. For 107 bulk crystals with that warning, the HSE06 gaps were within 0.1 eV of VASP's. Its effect on the slabs is untested.", "warnings": ["Nothing tests how far the two crystals would react in time, or whether this interface could be grown. Other faces, endings or oxygen contents can give very different values."], "caution": "Some of these results are doubtful; see the notes after them.", "substrate": {"formula": "BaCu4S3", "space_group": "Cmcm", "lattice_lengths_A": [3.927, 14.27, 10.082], "face": "(010)", "cells_in_the_ending": 1, "outer_planes_before_relaxing": "Ba, S₂ at 1.5 Å, Cu₂ at 2.3 Å, S at 2.8 Å (the cut goes through a plane of Ba₂, and leaves it partly filled, with Ba)", "on_the_relaxed_bare_face": "each element's outermost atom lies at a depth of 0.0 Å for Ba, 0.5 Å for S and 1.2 Å for Cu", "hse06_gap_eV": 0.87, "r2scan_rvv10_gap_without_spin_orbit_coupling_eV": 0.17, "spin_orbit_coupling_included": true, "bare_ionisation_energy_eV": 3.22, "bare_electron_affinity_eV": 2.35}, "film": {"formula": "CdSe", "space_group": "F-43m", "lattice_lengths_A": [6.111, 6.111, 6.111], "face": "(110)", "cells_in_the_ending": 1, "outer_planes_before_relaxing": "CdSe, CdSe at 2.2 Å", "on_the_relaxed_bare_face": "each element's outermost atom lies at a depth of 0.0 Å for Se and 0.7 Å for Cd", "note": "The lattice lengths are the unstrained crystal's, and the bare levels the strained film's.", "hse06_gap_eV": 1.39, "r2scan_rvv10_gap_without_spin_orbit_coupling_eV": 1.01, "spin_orbit_coupling_included": true, "bare_ionisation_energy_eV": 6.16, "bare_electron_affinity_eV": 4.77}, "fit": "3 cells of CdSe(110) on 2 of BaCu₄S₃(010), with [1-1-2] along [100], in 79.2 Å² and 194 atoms; the film is strained by +4.9% and −4.8% in the plane and −0.4% along its normal", "values": {"valence_offset_eV": -1.23, "conduction_offset_eV": -0.71, "work_of_separation_J_per_m2": 0.41, "shortest_distance_across_A": 2.85, "interface_dipole_eV": 1.71, "alignment": "staggered (type II), with the lower conduction edge in CdSe and the higher valence edge in BaCu₄S₃"}, "standard_errors": {"valence_offset_eV": 0.2, "conduction_offset_eV": 0.2, "interface_dipole_eV": 0.2}, "definitions": {"valence_offset_eV": "The film's valence edge less the substrate's.", "conduction_offset_eV": "The film's conduction edge less the substrate's.", "work_of_separation_J_per_m2": "The energy to part the interface into two relaxed slabs, with the film still strained.", "shortest_distance_across_A": "The shortest distance between an atom of the substrate and one of the film.", "interface_dipole_eV": "How far joining raises the film's levels against the substrate's, from where a common vacuum level puts them.", "standard_errors": "Rough allowances for tied endings, a field in a slab, charge in r²SCAN's bands or a semimetal's gap on the k-mesh. They aren't statistical, and leave out the method's own error."}, "search": ["the learned potential PET-MAD, with D3's dispersion, relaxed 32 placings, and has a work of separation of 0.48 J/m² for this one", "BaCu₄S₃ ends, before relaxing and in one cell of its face, in Ba, S₂ at 1.5 Å, Cu₂ at 2.3 Å, S at 2.8 Å (the cut goes through a plane of Ba₂, and leaves it partly filled, with Ba)", "CdSe ends, before relaxing and in one cell of its face, in CdSe, CdSe at 2.2 Å"], "other_endings": [], "bonding": "shortest distance across 2.85 Å (Cd–S, the film's atom first); contacts within 1.17 times their covalent radii and 0.7 Å of both atoms' shortest: Cd–S 1.3 per nm² at 2.85 Å, Se–Ba 3.8 per nm² at 3.28–3.52 Å, Cd–Ba 1.3 per nm² at 3.86 Å", "structure": {"cell_A": [[7.854, 0.0, 0.0], [0.0, 10.082, 0.0], [0.0, 0.0, 64.8]], "symbols": "Ba S S Cu Cu S Cu Cu Cu Cu S Cu Cu S S Ba Ba S S Cu Cu S Cu Cu Cu Cu S Cu Cu S S Ba Ba S S Cu Cu S Cu Cu Cu Cu S Cu Cu S S Ba Ba S S Cu Cu S Cu Cu Cu Cu S Cu Cu S S Ba Ba S S Cu Cu S Cu Cu Cu Cu S Cu Cu S S Ba Ba S S Cu Cu S Cu Cu Cu Cu S Cu Cu S S Ba Ba S S Cu Cu S Cu Cu Cu Cu S Cu Cu S S Ba Ba S S Cu Cu S Cu Cu Cu Cu S Cu Cu S S Ba Cd Se Cd Se Cd Se Cd Se Cd Se Cd Se Cd Se Cd Se Cd Se Cd Se Cd Se Cd Se Cd Se Cd Se Cd Se Cd Se Cd Se Cd Se Cd Se Cd Se Cd Se Cd Se Cd Se Cd Se Cd Se Cd Se Cd Se Cd Se Cd Se Cd Se Cd Se Cd Se Cd Se", "substrate_atoms": 128, "positions_from_the_learned_potential_A": [[1.96, 7.56, 6.8], [7.85, 9.79, 7.29], [7.85, 5.33, 7.29], [1.96, 0.53, 8.05], [1.96, 4.51, 8.04], [1.96, 2.52, 9.07], [3.93, 6.29, 9.37], [3.93, 8.84, 9.37], [7.85, 3.77, 9.56], [7.85, 1.28, 9.56], [1.96, 7.56, 10.14], [1.96, 9.84, 10.79], [1.96, 5.28, 10.79], [0.0, 0.51, 11.67], [0.0, 4.53, 11.67], [0.0, 7.56, 13.04], [1.96, 2.52, 13.14], [1.96, 9.57, 14.51], [1.96, 5.55, 14.51], [0.0, 0.22, 15.33], [0.0, 4.82, 15.33], [0.0, 2.52, 15.83], [1.96, 6.32, 16.63], [1.96, 8.8, 16.63], [1.96, 3.76, 16.68], [1.96, 1.28, 16.68], [0.0, 7.56, 17.48], [3.93, 9.86, 17.98], [3.93, 5.26, 17.98], [1.96, 0.51, 18.8], [1.96, 4.53, 18.8], [1.96, 7.56, 20.18], [3.93, 2.52, 20.27], [0.0, 9.57, 21.65], [0.0, 5.55, 21.65], [1.96, 0.22, 22.46], [1.96, 4.82, 22.46], [1.96, 2.52, 22.97], [3.93, 6.32, 23.77], [3.93, 8.8, 23.77], [0.0, 3.76, 23.82], [0.0, 1.28, 23.82], [1.96, 7.56, 24.62], [1.96, 9.86, 25.12], [1.96, 5.26, 25.12], [3.93, 0.51, 25.94], [3.93, 4.53, 25.94], [0.0, 7.56, 27.31], [1.96, 2.52, 27.41], [1.96, 9.57, 28.78], [1.96, 5.55, 28.78], [0.01, 0.27, 29.64], [0.01, 4.81, 29.59], [7.79, 2.54, 30.2], [1.99, 6.1, 30.98], [1.97, 8.59, 30.77], [1.86, 3.53, 31.0], [2.04, 1.02, 31.14], [3.94, 7.56, 31.38], [3.83, 9.47, 32.52], [4.02, 5.62, 32.47], [1.97, 0.3, 33.31], [1.98, 4.71, 32.94], [3.95, 2.53, 33.66], [5.89, 7.56, 6.8], [3.92, 9.79, 7.29], [3.92, 5.33, 7.29], [5.89, 0.53, 8.05], [5.89, 4.51, 8.04], [5.89, 2.52, 9.07], [7.85, 6.29, 9.37], [0.01, 8.84, 9.37], [3.92, 3.77, 9.56], [3.92, 1.28, 9.56], [5.89, 7.56, 10.14], [5.89, 9.84, 10.79], [5.89, 5.28, 10.79], [3.93, 0.51, 11.67], [3.93, 4.53, 11.67], [3.93, 7.56, 13.04], [5.89, 2.52, 13.14], [5.89, 9.57, 14.51], [5.89, 5.55, 14.51], [3.93, 0.22, 15.33], [3.93, 4.82, 15.33], [3.93, 2.52, 15.83], [5.89, 6.32, 16.63], [5.89, 8.8, 16.63], [5.89, 3.76, 16.68], [5.89, 1.28, 16.68], [3.93, 7.56, 17.48], [7.85, 9.86, 17.98], [7.85, 5.26, 17.98], [5.89, 0.51, 18.8], [5.89, 4.53, 18.8], [5.89, 7.56, 20.18], [7.85, 2.52, 20.27], [3.93, 9.57, 21.65], [3.93, 5.55, 21.65], [5.89, 0.22, 22.46], [5.89, 4.82, 22.46], [5.89, 2.52, 22.97], [7.85, 6.32, 23.77], [7.85, 8.8, 23.77], [3.93, 3.76, 23.82], [3.93, 1.28, 23.82], [5.89, 7.56, 24.62], [5.89, 9.86, 25.12], [5.89, 5.26, 25.12], [7.85, 0.51, 25.94], [7.85, 4.53, 25.94], [3.93, 7.56, 27.31], [5.89, 2.52, 27.41], [5.89, 9.57, 28.78], [5.89, 5.55, 28.78], [3.94, 0.25, 29.59], [3.93, 4.75, 29.65], [3.85, 2.5, 30.24], [5.91, 6.52, 30.78], [5.9, 9.01, 30.97], [6.02, 3.99, 31.13], [5.84, 1.49, 30.97], [0.02, 7.56, 31.4], [0.11, 9.51, 32.46], [7.79, 5.6, 32.47], [5.9, 0.3, 32.9], [5.9, 4.76, 33.26], [7.84, 2.49, 33.87], [0.87, 7.12, 57.25], [3.15, 8.02, 58.0], [4.35, 7.29, 55.79], [4.31, 4.67, 55.61], [0.47, 7.31, 53.46], [3.03, 8.03, 53.55], [4.34, 7.3, 51.37], [4.29, 4.67, 51.37], [0.41, 7.3, 49.22], [2.98, 8.03, 49.21], [4.34, 7.3, 47.06], [4.29, 4.67, 47.06], [0.41, 7.3, 44.91], [2.98, 8.03, 44.91], [4.34, 7.3, 42.76], [4.29, 4.67, 42.76], [0.45, 7.34, 40.64], [3.03, 8.04, 40.53], [4.37, 7.35, 38.33], [4.28, 4.75, 38.67], [0.98, 7.19, 36.76], [3.31, 7.86, 35.95], [3.48, 0.4, 57.25], [5.77, 1.3, 58.0], [6.97, 0.57, 55.79], [6.93, 8.03, 55.61], [3.09, 0.58, 53.46], [5.65, 1.31, 53.55], [6.96, 0.57, 51.37], [6.9, 8.03, 51.37], [3.03, 0.57, 49.22], [5.59, 1.31, 49.21], [6.96, 0.57, 47.06], [6.9, 8.03, 47.06], [3.03, 0.57, 44.91], [5.59, 1.31, 44.91], [6.96, 0.57, 42.76], [6.9, 8.03, 42.76], [3.04, 0.58, 40.65], [5.62, 1.29, 40.57], [7.01, 0.55, 38.45], [6.99, 8.01, 38.39], [3.43, 0.2, 36.74], [5.69, 1.47, 36.31], [6.1, 3.76, 57.25], [0.53, 4.66, 58.0], [1.73, 3.93, 55.79], [1.69, 1.31, 55.61], [5.71, 3.94, 53.46], [0.41, 4.67, 53.55], [1.72, 3.93, 51.37], [1.67, 1.31, 51.37], [5.65, 3.93, 49.22], [0.36, 4.67, 49.21], [1.72, 3.93, 47.06], [1.67, 1.31, 47.06], [5.65, 3.93, 44.91], [0.36, 4.67, 44.91], [1.72, 3.93, 42.76], [1.67, 1.31, 42.76], [5.74, 3.91, 40.75], [0.4, 4.7, 40.59], [1.78, 3.88, 38.49], [1.73, 1.26, 38.39], [6.07, 3.97, 37.07], [0.56, 4.65, 36.29]], "relaxed_positions_A": [[1.96, 7.56, 6.8], [7.85, 9.79, 7.29], [7.85, 5.33, 7.29], [1.96, 0.53, 8.05], [1.96, 4.51, 8.04], [1.96, 2.52, 9.07], [3.93, 6.29, 9.37], [3.93, 8.84, 9.37], [7.85, 3.77, 9.56], [7.85, 1.28, 9.56], [1.96, 7.56, 10.14], [1.96, 9.84, 10.79], [1.96, 5.28, 10.79], [0.0, 0.51, 11.67], [0.0, 4.53, 11.67], [0.0, 7.56, 13.04], [1.96, 2.52, 13.14], [1.96, 9.57, 14.51], [1.96, 5.55, 14.51], [0.0, 0.22, 15.33], [0.0, 4.82, 15.33], [0.0, 2.52, 15.83], [1.96, 6.32, 16.63], [1.96, 8.8, 16.63], [1.96, 3.76, 16.68], [1.96, 1.28, 16.68], [0.0, 7.56, 17.48], [3.93, 9.86, 17.98], [3.93, 5.26, 17.98], [1.96, 0.51, 18.8], [1.96, 4.53, 18.8], [1.96, 7.56, 20.18], [3.93, 2.52, 20.27], [0.0, 9.57, 21.65], [0.0, 5.55, 21.65], [1.96, 0.22, 22.46], [1.96, 4.82, 22.46], [1.96, 2.52, 22.97], [3.93, 6.32, 23.77], [3.93, 8.8, 23.77], [0.0, 3.76, 23.82], [0.0, 1.28, 23.82], [1.96, 7.56, 24.62], [1.96, 9.86, 25.12], [1.96, 5.26, 25.12], [3.93, 0.51, 25.94], [3.93, 4.53, 25.94], [0.0, 7.56, 27.31], [1.96, 2.52, 27.41], [1.96, 9.57, 28.78], [1.96, 5.55, 28.78], [0.02, 0.27, 29.67], [0.01, 4.8, 29.61], [7.79, 2.54, 30.3], [1.99, 6.07, 30.98], [1.95, 8.59, 30.77], [1.87, 3.54, 31.05], [2.02, 0.99, 31.23], [3.93, 7.59, 31.36], [3.81, 9.47, 32.53], [4.05, 5.69, 32.5], [2.02, 0.27, 33.54], [1.98, 4.76, 32.97], [3.97, 2.6, 33.58], [5.89, 7.56, 6.8], [3.92, 9.79, 7.29], [3.92, 5.33, 7.29], [5.89, 0.53, 8.05], [5.89, 4.51, 8.04], [5.89, 2.52, 9.07], [7.85, 6.29, 9.37], [0.01, 8.84, 9.37], [3.92, 3.77, 9.56], [3.92, 1.28, 9.56], [5.89, 7.56, 10.14], [5.89, 9.84, 10.79], [5.89, 5.28, 10.79], [3.93, 0.51, 11.67], [3.93, 4.53, 11.67], [3.93, 7.56, 13.04], [5.89, 2.52, 13.14], [5.89, 9.57, 14.51], [5.89, 5.55, 14.51], [3.93, 0.22, 15.33], [3.93, 4.82, 15.33], [3.93, 2.52, 15.83], [5.89, 6.32, 16.63], [5.89, 8.8, 16.63], [5.89, 3.76, 16.68], [5.89, 1.28, 16.68], [3.93, 7.56, 17.48], [7.85, 9.86, 17.98], [7.85, 5.26, 17.98], [5.89, 0.51, 18.8], [5.89, 4.53, 18.8], [5.89, 7.56, 20.18], [7.85, 2.52, 20.27], [3.93, 9.57, 21.65], [3.93, 5.55, 21.65], [5.89, 0.22, 22.46], [5.89, 4.82, 22.46], [5.89, 2.52, 22.97], [7.85, 6.32, 23.77], [7.85, 8.8, 23.77], [3.93, 3.76, 23.82], [3.93, 1.28, 23.82], [5.89, 7.56, 24.62], [5.89, 9.86, 25.12], [5.89, 5.26, 25.12], [7.85, 0.51, 25.94], [7.85, 4.53, 25.94], [3.93, 7.56, 27.31], [5.89, 2.52, 27.41], [5.89, 9.57, 28.78], [5.89, 5.55, 28.78], [3.93, 0.25, 29.62], [3.94, 4.76, 29.66], [3.84, 2.5, 30.31], [5.93, 6.58, 30.75], [5.92, 9.09, 30.98], [6.0, 4.08, 31.19], [5.83, 1.53, 31.0], [0.02, 7.58, 31.45], [0.17, 9.5, 32.56], [7.79, 5.65, 32.53], [5.91, 0.28, 32.92], [5.9, 4.85, 33.38], [7.82, 2.52, 33.79], [0.91, 7.08, 57.18], [3.19, 7.99, 57.93], [4.39, 7.25, 55.72], [4.35, 4.63, 55.54], [0.51, 7.27, 53.4], [3.07, 8.0, 53.49], [4.38, 7.26, 51.3], [4.33, 4.64, 51.3], [0.45, 7.26, 49.15], [3.02, 8.0, 49.15], [4.38, 7.26, 47.0], [4.33, 4.64, 47.0], [0.45, 7.26, 44.84], [3.02, 8.0, 44.84], [4.38, 7.26, 42.69], [4.33, 4.64, 42.69], [0.46, 7.3, 40.53], [3.03, 8.01, 40.53], [4.35, 7.35, 38.31], [4.25, 4.72, 38.6], [0.91, 7.12, 36.64], [3.3, 7.71, 35.95], [3.52, 0.36, 57.18], [5.81, 1.27, 57.93], [7.01, 0.53, 55.72], [6.97, 8.0, 55.54], [3.13, 0.55, 53.4], [5.69, 1.28, 53.49], [7.0, 0.54, 51.3], [6.94, 8.0, 51.3], [3.07, 0.54, 49.15], [5.64, 1.28, 49.15], [7.0, 0.54, 47.0], [6.94, 8.0, 47.0], [3.07, 0.54, 44.84], [5.64, 1.28, 44.84], [7.0, 0.54, 42.69], [6.94, 8.0, 42.69], [3.04, 0.56, 40.5], [5.63, 1.25, 40.53], [6.96, 0.57, 38.33], [6.98, 8.01, 38.33], [3.13, 0.19, 36.17], [5.56, 1.41, 36.24], [6.14, 3.72, 57.18], [0.58, 4.63, 57.93], [1.77, 3.89, 55.72], [1.73, 1.27, 55.54], [5.75, 3.91, 53.4], [0.45, 4.64, 53.49], [1.76, 3.9, 51.3], [1.71, 1.28, 51.3], [5.69, 3.9, 49.15], [0.4, 4.64, 49.15], [1.76, 3.9, 47.0], [1.71, 1.28, 47.0], [5.69, 3.9, 44.84], [0.4, 4.64, 44.84], [1.76, 3.9, 42.69], [1.71, 1.28, 42.69], [5.75, 3.87, 40.62], [0.42, 4.65, 40.55], [1.76, 3.78, 38.43], [1.72, 1.16, 38.25], [5.94, 3.94, 36.84], [0.51, 4.57, 36.29]], "largest_force_eV_per_A": 0.039}, "notes_on_the_results": {"warnings": ["BaCu₄S₃'s bare levels, and so the dipole, are those of its partly filled plane, and may be far from a real surface's. So may the line-up, where the crystals hardly bond.", "In r²SCAN's narrower gaps the two crystals' bands overlap, so charge that passes between them may make the offsets too small.", "The calculated cell of BaCu₄S₃ differs in shape from its measured one by over 5%, so the fit and the strains may not be the real crystal's."]}, "run_times": ["structure search with the learned potential PET-MAD and D3 (194 atoms): 279 s on 16 vCPUs (Intel Xeon).", "r²SCAN+rVV10 potentials and edges of a bulk crystal in our DFT code, 2 runs (2 to 16 atoms): 6 to 7 s each on 16 vCPUs (AMD EPYC, Intel Xeon).", "HSE06 band edges of a bulk crystal in our DFT code, 2 runs (2 to 16 atoms): 11 s each on 16 vCPUs (AMD EPYC, Intel Xeon).", "r²SCAN+rVV10 relaxation of a slab in our DFT code, 3 runs (66 to 194 atoms): 67 to 1,827 s each on 16 vCPUs (Intel Xeon).", "r²SCAN+rVV10 single point of a slab in our DFT code, 3 runs (66 to 194 atoms): 89 to 783 s each on 16 vCPUs (Intel Xeon)."]}